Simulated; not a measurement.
{"series": "The structure and bands of amorphous oxides with In:Ga:M = 1:1:1", "what_changes": "the cation M, with the O that keeps every cation fully oxidised, and the cells' size and rate of cooling where the members' names differ in them. Size alone can do as much as a cation, since In-rich cells of 60 metal atoms quenched 2 to 3% denser than those of 72. Films of In, Ga and Zn alone, but for In₂O₃ in its smaller cells, were quenched by another version of the learned potential", "about": "These values are gathered from the members' own records, and the series may have further members that aren't given here. A pair of members is compared in the methods that have both. The methods disagree on it if two put it in opposite orders, each by more than any stated margin, and it's otherwise too close to tell if one is within that margin. Signs are counted likewise. A percentage is null where the mean size is within the margin. Agreement between methods doesn't show that they're right.", "quantities": [{"quantity": "gap, in eV", "methods_and_checks": [{"for": ["In:Ga:Mg = 1:1:1, in cells of 154 atoms, cooled at 30 K/ps", "In:Ga:Sn = 1:1:1, in cells of 152 atoms, cooled at 30 K/ps"], "about": "Plane-wave PAW calculations in the DFT code, on periodic amorphous cells of 52 to 72 metal atoms, which a learned potential quenched and r²SCAN relaxed. The other methods are single points there, and the nuclei are at rest. DD-PBE0 has 1/ε∞ of exact exchange, and HISS is a double range-separated hybrid. DD-RSH-CAM has Thomas and Fermi's range here, counting any filled outer d shells, which isn't fitted to ε(q) as the published method's is. Each value is from six cells, which the methods share, so they can agree on a difference that is only the cells' scatter. Cells that began to crystallise, or that formed an O–O or metal–metal bond, were dropped, and r²SCAN aged the rest by keeping the lower forms that passing defects set off. Real films are sputtered or grown, and not quenched. The gap is from the highest filled level to the lowest empty one. The former is a localised tail state, so it isn't a Tauc gap. Before any ageing, eight cells of InGaZnO₄ that were three times as large had mean gaps at Γ 11 ± 4% narrower in r²SCAN and 7 ± 2% in HSE06 than eight of 168 atoms (with standard errors). So the gap isn't converged in size, probably since a larger cell holds a deeper tail state. Measured amorphous oxides with Sn, Si or Mg were compared with the nearest of our films, or with a mean of two. Films with W, Al, Hf or any other added cation weren't checked, nor were any masses, edges or permittivities. Four densities, of In–Si and In–Sn oxides, were 7.2% off in r²SCAN (root mean square), and their changes by 60% of the measured ones, which misses our bars of 5 and 50%. In–Si's three were 5 to 9% too high and In–Sn's 4% too low, but they were measured in different ways. With no bar set, ours were 16 and 21% denser than an ALD Sn–Zn oxide and SnO₂ from solution. The peaks of nine In–O, Sn–O and Zn–O bond lengths were 0.8% off (root mean square), within our bar of 2%. Against six measured gaps of oxides with Sn or Mg, HSE06's were 17 to 45% too narrow (31% on average), which misses our bar of 15%, r²SCAN's 63% and TASK's 36%, while DD-RSH-CAM's were on average 18% too wide. HISS's and DD-PBE0's were 12 and 15% off, either way (root mean squares). No method gave the changes from film to film better than guessing none, though the papers' ways of reading a gap differ by about as much as their films do. A measured gap is an extrapolated onset, which leaves out the tail states that set these."}, {"for": ["In:Ga:Zn = 1:1:1, in cells of 168 atoms, cooled at 10 K/ps"], "about": "Plane-wave PAW calculations in the DFT code, on periodic amorphous cells of about 72 metal atoms, which a learned potential quenched and r²SCAN relaxed. The other methods are single points there, and the nuclei are at rest. DD-PBE0 has 1/ε∞ of exact exchange, and HISS is a double range-separated hybrid. DD-RSH-CAM has Thomas and Fermi's range here, counting the d shells, which isn't fitted to ε(q) as the published method's is. Each value is from six to eight cells, which the methods share, so they can agree on a difference that is only the cells' scatter. Cells that began to crystallise were dropped, and r²SCAN aged the rest by keeping the lower forms that passing defects set off. Real films are sputtered or grown, and not quenched. The gap is from the highest filled level to the lowest empty one. The former is a localised tail state, so it isn't a Tauc gap. Before any ageing, eight cells of InGaZnO₄ that were three times as large had mean gaps at Γ 11 ± 4% narrower in r²SCAN and 7 ± 2% in HSE06 than eight of this size (with standard errors). So the gap isn't converged in size, probably since a larger cell holds a deeper tail state. Against measured films, r²SCAN's densities of InGaZnO₄, In₂O₃ and Ga₂O₃ were 2.3% off and the peaks of six bond lengths 0.9% (root mean squares), within our bars of 5 and 2%. Ten measured gaps, of eight compositions from In:Ga:Zn 1:0:1 to Ga₂O₃, were compared with the nearest of ours. On average HSE06's were 21% too narrow, which misses our bar of 15%, r²SCAN's 56%, TASK's 25% and those of G₀W₀ on r²SCAN 6%, while HISS's were 8% too wide, DD-PBE0's 9% and DD-RSH-CAM's 34%. A measured gap is an extrapolated onset, which leaves out the tail states that set these. HSE06's changes with composition were off by 18% of the measured changes (0.14 eV), within our bar of 50%. With no bar set, for InGaZnO₄ and Ga₂O₃ the root of DD-PBE0's ε∞ was 3 to 5% under the refractive index at 620 to 980 nm, and that ε∞ with the ions' part was 1 and 10% over the static permittivity. The masses and edges weren't checked."}], "members": [{"member": "In:Ga:Mg = 1:1:1, in cells of 154 atoms, cooled at 30 K/ps", "note": "r²SCAN's standard error over 6 cells is 0.05. The two DD hybrids take 1/ε∞ = 0.3. Its cells' Bragg strength, a measure of order that is about 1 in a crystal, and lower in a glass's larger cells, is 0.19.", "r²SCAN": 1.91, "TASK": 2.98, "HSE06": 2.93, "HISS": 3.87, "DD-PBE0": 4.11, "DD-RSH-CAM": 4.8}, {"member": "In:Ga:Zn = 1:1:1, in cells of 168 atoms, cooled at 10 K/ps", "note": "r²SCAN's standard error over 8 cells is 0.04. The two DD hybrids take 1/ε∞ = 0.276. Its cells' Bragg strength, a measure of order that is about 1 in a crystal, and lower in a glass's larger cells, is 0.16.", "r²SCAN": 1.37, "TASK": 2.33, "HSE06": 2.49, "HISS": 3.39, "DD-PBE0": 3.43, "DD-RSH-CAM": 4.22, "G₀W₀ on r²SCAN": 2.95}, {"member": "In:Ga:Sn = 1:1:1, in cells of 152 atoms, cooled at 30 K/ps", "note": "r²SCAN's standard error over 6 cells is 0.04. The two DD hybrids take 1/ε∞ = 0.269. Its cells' Bragg strength, a measure of order that is about 1 in a crystal, and lower in a glass's larger cells, is 0.22.", "r²SCAN": 1.46, "TASK": 2.39, "HSE06": 2.48, "HISS": 3.46, "DD-PBE0": 3.37, "DD-RSH-CAM": 4.1}], "agreement": {"margin": 0.1, "all methods": {"on_each_member's_sign": {"agree": 3, "disagree": 0}, "on_each_pair's_order": {"agree": 2, "disagree": 0, "too_close_to_tell": 1}}, "TASK against r²SCAN": {"on_each_member's_sign": {"agree": 3, "disagree": 0}, "on_each_pair's_order": {"agree": 2, "disagree": 0, "too_close_to_tell": 1}, "mean_difference": 0.987, "mean_absolute_difference_as_percent_of_the_mean_size": 62.4, "mean_absolute_difference_in_changes_between_members_as_percent_of_their_mean_size": 25.9}, "HSE06 against r²SCAN": {"on_each_member's_sign": {"agree": 3, "disagree": 0}, "on_each_pair's_order": {"agree": 2, "disagree": 0, "too_close_to_tell": 1}, "mean_difference": 1.05, "mean_absolute_difference_as_percent_of_the_mean_size": 66.7, "mean_absolute_difference_in_changes_between_members_as_percent_of_their_mean_size": 18.5}, "HISS against r²SCAN": {"on_each_member's_sign": {"agree": 3, "disagree": 0}, "on_each_pair's_order": {"agree": 2, "disagree": 0, "too_close_to_tell": 1}, "mean_difference": 1.99, "mean_absolute_difference_as_percent_of_the_mean_size": 126.2, "mean_absolute_difference_in_changes_between_members_as_percent_of_their_mean_size": 11.1}, "DD-PBE0 against r²SCAN": {"on_each_member's_sign": {"agree": 3, "disagree": 0}, "on_each_pair's_order": {"agree": 2, "disagree": 0, "too_close_to_tell": 1}, "mean_difference": 2.06, "mean_absolute_difference_as_percent_of_the_mean_size": 130.2, "mean_absolute_difference_in_changes_between_members_as_percent_of_their_mean_size": 53.7}, "DD-RSH-CAM against r²SCAN": {"on_each_member's_sign": {"agree": 3, "disagree": 0}, "on_each_pair's_order": {"agree": 2, "disagree": 0, "too_close_to_tell": 1}, "mean_difference": 2.79, "mean_absolute_difference_as_percent_of_the_mean_size": 176.8, "mean_absolute_difference_in_changes_between_members_as_percent_of_their_mean_size": 46.3}}}, {"quantity": "valence edge against a reference at the O atoms, in eV", "methods_and_checks": [{"for": ["In:Ga:Mg = 1:1:1, in cells of 154 atoms, cooled at 30 K/ps", "In:Ga:Sn = 1:1:1, in cells of 152 atoms, cooled at 30 K/ps"], "about": "Plane-wave PAW calculations in the DFT code, on periodic amorphous cells of 52 to 72 metal atoms, which a learned potential quenched and r²SCAN relaxed. The other methods are single points there, and the nuclei are at rest. DD-PBE0 has 1/ε∞ of exact exchange, and HISS is a double range-separated hybrid. DD-RSH-CAM has Thomas and Fermi's range here, counting any filled outer d shells, which isn't fitted to ε(q) as the published method's is. Each value is from six cells, which the methods share, so they can agree on a difference that is only the cells' scatter. Cells that began to crystallise, or that formed an O–O or metal–metal bond, were dropped, and r²SCAN aged the rest by keeping the lower forms that passing defects set off. Real films are sputtered or grown, and not quenched. An edge's zero is the electrostatic potential within 0.5 Å of the O nuclei, less the free atom's, as a mean. It depends on the PAW datasets, so only changes between films in one method mean anything. Those aren't band offsets, since the zero moves with O's neighbours, as a core level does. Before any ageing, eight cells of InGaZnO₄ that were three times as large had mean gaps at Γ 11 ± 4% narrower in r²SCAN and 7 ± 2% in HSE06 than eight of 168 atoms (with standard errors). So the gap isn't converged in size, probably since a larger cell holds a deeper tail state."}, {"for": ["In:Ga:Zn = 1:1:1, in cells of 168 atoms, cooled at 10 K/ps"], "about": "Plane-wave PAW calculations in the DFT code, on periodic amorphous cells of about 72 metal atoms, which a learned potential quenched and r²SCAN relaxed. The other methods are single points there, and the nuclei are at rest. DD-PBE0 has 1/ε∞ of exact exchange, and HISS is a double range-separated hybrid. DD-RSH-CAM has Thomas and Fermi's range here, counting the d shells, which isn't fitted to ε(q) as the published method's is. Each value is from six to eight cells, which the methods share, so they can agree on a difference that is only the cells' scatter. Cells that began to crystallise were dropped, and r²SCAN aged the rest by keeping the lower forms that passing defects set off. Real films are sputtered or grown, and not quenched. An edge's zero is the electrostatic potential within 0.5 Å of the O nuclei, less the free atom's, as a mean. It depends on the PAW datasets, so only changes between films in one method mean anything. Those aren't band offsets, since the zero moves with O's neighbours, as a core level does. Before any ageing, eight cells of InGaZnO₄ that were three times as large had mean gaps at Γ 11 ± 4% narrower in r²SCAN and 7 ± 2% in HSE06 than eight of this size (with standard errors). So the gap isn't converged in size, probably since a larger cell holds a deeper tail state."}], "members": [{"member": "In:Ga:Mg = 1:1:1, in cells of 154 atoms, cooled at 30 K/ps", "note": "r²SCAN's standard error over 6 cells is 0.04. The two DD hybrids take 1/ε∞ = 0.3.", "r²SCAN": -10.52, "TASK": -11.09, "HSE06": -11.26, "HISS": -12.31, "DD-PBE0": -12.03, "DD-RSH-CAM": -12.75}, {"member": "In:Ga:Zn = 1:1:1, in cells of 168 atoms, cooled at 10 K/ps", "note": "r²SCAN's standard error over 8 cells is 0.03. The two DD hybrids take 1/ε∞ = 0.276.", "r²SCAN": -10.15, "TASK": -10.63, "HSE06": -10.97, "HISS": -11.97, "DD-PBE0": -11.57, "DD-RSH-CAM": -12.38}, {"member": "In:Ga:Sn = 1:1:1, in cells of 152 atoms, cooled at 30 K/ps", "note": "r²SCAN's standard error over 6 cells is 0.03. The two DD hybrids take 1/ε∞ = 0.269.", "r²SCAN": -10.32, "TASK": -10.85, "HSE06": -11.07, "HISS": -12.12, "DD-PBE0": -11.62, "DD-RSH-CAM": -12.35}], "agreement": {"margin": 0.09, "all methods": {"on_each_member's_sign": {"agree": 3, "disagree": 0}, "on_each_pair's_order": {"agree": 2, "disagree": 0, "too_close_to_tell": 1}}, "TASK against r²SCAN": {"on_each_member's_sign": {"agree": 3, "disagree": 0}, "on_each_pair's_order": {"agree": 3, "disagree": 0}, "mean_difference": -0.527, "mean_absolute_difference_as_percent_of_the_mean_size": 5.1, "mean_absolute_difference_in_changes_between_members_as_percent_of_their_mean_size": 24.3}, "HSE06 against r²SCAN": {"on_each_member's_sign": {"agree": 3, "disagree": 0}, "on_each_pair's_order": {"agree": 3, "disagree": 0}, "mean_difference": -0.77, "mean_absolute_difference_as_percent_of_the_mean_size": 7.5, "mean_absolute_difference_in_changes_between_members_as_percent_of_their_mean_size": 21.6}, "HISS against r²SCAN": {"on_each_member's_sign": {"agree": 3, "disagree": 0}, "on_each_pair's_order": {"agree": 3, "disagree": 0}, "mean_difference": -1.8, "mean_absolute_difference_as_percent_of_the_mean_size": 17.5, "mean_absolute_difference_in_changes_between_members_as_percent_of_their_mean_size": 8.1}, "DD-PBE0 against r²SCAN": {"on_each_member's_sign": {"agree": 3, "disagree": 0}, "on_each_pair's_order": {"agree": 2, "disagree": 0, "too_close_to_tell": 1}, "mean_difference": -1.41, "mean_absolute_difference_as_percent_of_the_mean_size": 13.6, "mean_absolute_difference_in_changes_between_members_as_percent_of_their_mean_size": 56.8}, "DD-RSH-CAM against r²SCAN": {"on_each_member's_sign": {"agree": 3, "disagree": 0}, "on_each_pair's_order": {"agree": 2, "disagree": 0, "too_close_to_tell": 1}, "mean_difference": -2.16, "mean_absolute_difference_as_percent_of_the_mean_size": 20.9, "mean_absolute_difference_in_changes_between_members_as_percent_of_their_mean_size": 54.1}}}, {"quantity": "conduction edge against a reference at the O atoms, in eV", "methods_and_checks": [{"for": ["In:Ga:Mg = 1:1:1, in cells of 154 atoms, cooled at 30 K/ps", "In:Ga:Sn = 1:1:1, in cells of 152 atoms, cooled at 30 K/ps"], "about": "Plane-wave PAW calculations in the DFT code, on periodic amorphous cells of 52 to 72 metal atoms, which a learned potential quenched and r²SCAN relaxed. The other methods are single points there, and the nuclei are at rest. DD-PBE0 has 1/ε∞ of exact exchange, and HISS is a double range-separated hybrid. DD-RSH-CAM has Thomas and Fermi's range here, counting any filled outer d shells, which isn't fitted to ε(q) as the published method's is. Each value is from six cells, which the methods share, so they can agree on a difference that is only the cells' scatter. Cells that began to crystallise, or that formed an O–O or metal–metal bond, were dropped, and r²SCAN aged the rest by keeping the lower forms that passing defects set off. Real films are sputtered or grown, and not quenched. An edge's zero is the electrostatic potential within 0.5 Å of the O nuclei, less the free atom's, as a mean. It depends on the PAW datasets, so only changes between films in one method mean anything. Those aren't band offsets, since the zero moves with O's neighbours, as a core level does."}, {"for": ["In:Ga:Zn = 1:1:1, in cells of 168 atoms, cooled at 10 K/ps"], "about": "Plane-wave PAW calculations in the DFT code, on periodic amorphous cells of about 72 metal atoms, which a learned potential quenched and r²SCAN relaxed. The other methods are single points there, and the nuclei are at rest. DD-PBE0 has 1/ε∞ of exact exchange, and HISS is a double range-separated hybrid. DD-RSH-CAM has Thomas and Fermi's range here, counting the d shells, which isn't fitted to ε(q) as the published method's is. Each value is from six to eight cells, which the methods share, so they can agree on a difference that is only the cells' scatter. Cells that began to crystallise were dropped, and r²SCAN aged the rest by keeping the lower forms that passing defects set off. Real films are sputtered or grown, and not quenched. An edge's zero is the electrostatic potential within 0.5 Å of the O nuclei, less the free atom's, as a mean. It depends on the PAW datasets, so only changes between films in one method mean anything. Those aren't band offsets, since the zero moves with O's neighbours, as a core level does."}], "members": [{"member": "In:Ga:Mg = 1:1:1, in cells of 154 atoms, cooled at 30 K/ps", "note": "r²SCAN's standard error over 6 cells is 0.01. The two DD hybrids take 1/ε∞ = 0.3.", "r²SCAN": -8.6, "TASK": -8.1, "HSE06": -8.33, "HISS": -8.45, "DD-PBE0": -7.92, "DD-RSH-CAM": -7.95}, {"member": "In:Ga:Zn = 1:1:1, in cells of 168 atoms, cooled at 10 K/ps", "note": "r²SCAN's standard error over 8 cells is 0.01. The two DD hybrids take 1/ε∞ = 0.276.", "r²SCAN": -8.77, "TASK": -8.3, "HSE06": -8.48, "HISS": -8.58, "DD-PBE0": -8.13, "DD-RSH-CAM": -8.16}, {"member": "In:Ga:Sn = 1:1:1, in cells of 152 atoms, cooled at 30 K/ps", "note": "r²SCAN's standard error over 6 cells is 0.02. The two DD hybrids take 1/ε∞ = 0.269.", "r²SCAN": -8.86, "TASK": -8.46, "HSE06": -8.59, "HISS": -8.66, "DD-PBE0": -8.25, "DD-RSH-CAM": -8.26}], "agreement": {"margin": 0.03, "all methods": {"on_each_member's_sign": {"agree": 3, "disagree": 0}, "on_each_pair's_order": {"agree": 3, "disagree": 0}}, "TASK against r²SCAN": {"on_each_member's_sign": {"agree": 3, "disagree": 0}, "on_each_pair's_order": {"agree": 3, "disagree": 0}, "mean_difference": 0.457, "mean_absolute_difference_as_percent_of_the_mean_size": 5.2, "mean_absolute_difference_in_changes_between_members_as_percent_of_their_mean_size": 38.5}, "HSE06 against r²SCAN": {"on_each_member's_sign": {"agree": 3, "disagree": 0}, "on_each_pair's_order": {"agree": 3, "disagree": 0}, "mean_difference": 0.277, "mean_absolute_difference_as_percent_of_the_mean_size": 3.2, "mean_absolute_difference_in_changes_between_members_as_percent_of_their_mean_size": 7.7}, "HISS against r²SCAN": {"on_each_member's_sign": {"agree": 3, "disagree": 0}, "on_each_pair's_order": {"agree": 3, "disagree": 0}, "mean_difference": 0.18, "mean_absolute_difference_as_percent_of_the_mean_size": 2.1, "mean_absolute_difference_in_changes_between_members_as_percent_of_their_mean_size": 19.2}, "DD-PBE0 against r²SCAN": {"on_each_member's_sign": {"agree": 3, "disagree": 0}, "on_each_pair's_order": {"agree": 3, "disagree": 0}, "mean_difference": 0.643, "mean_absolute_difference_as_percent_of_the_mean_size": 7.4, "mean_absolute_difference_in_changes_between_members_as_percent_of_their_mean_size": 26.9}, "DD-RSH-CAM against r²SCAN": {"on_each_member's_sign": {"agree": 3, "disagree": 0}, "on_each_pair's_order": {"agree": 3, "disagree": 0}, "mean_difference": 0.62, "mean_absolute_difference_as_percent_of_the_mean_size": 7.1, "mean_absolute_difference_in_changes_between_members_as_percent_of_their_mean_size": 19.2}}}, {"quantity": "electron's effective mass, in m₀", "methods_and_checks": [{"for": ["In:Ga:Mg = 1:1:1, in cells of 154 atoms, cooled at 30 K/ps", "In:Ga:Sn = 1:1:1, in cells of 152 atoms, cooled at 30 K/ps"], "about": "Plane-wave PAW calculations in the DFT code, on periodic amorphous cells of 52 to 72 metal atoms, which a learned potential quenched and r²SCAN relaxed. The other methods are single points there, and the nuclei are at rest. Each value is from six cells, which the methods share, so they can agree on a difference that is only the cells' scatter. Cells that began to crystallise, or that formed an O–O or metal–metal bond, were dropped, and r²SCAN aged the rest by keeping the lower forms that passing defects set off. Real films are sputtered or grown, and not quenched. The mass is the mean of three at the conduction band's minimum, with no carriers."}, {"for": ["In:Ga:Zn = 1:1:1, in cells of 168 atoms, cooled at 10 K/ps"], "about": "Plane-wave PAW calculations in the DFT code, on periodic amorphous cells of about 72 metal atoms, which a learned potential quenched and r²SCAN relaxed. The other methods are single points there, and the nuclei are at rest. Each value is from six to eight cells, which the methods share, so they can agree on a difference that is only the cells' scatter. Cells that began to crystallise were dropped, and r²SCAN aged the rest by keeping the lower forms that passing defects set off. Real films are sputtered or grown, and not quenched. The mass is the mean of three at the conduction band's minimum, with no carriers."}], "members": [{"member": "In:Ga:Mg = 1:1:1, in cells of 154 atoms, cooled at 30 K/ps", "note": "r²SCAN's standard error over 6 cells is 0.002.", "r²SCAN": 0.287, "TASK": 0.357, "HSE06": 0.301}, {"member": "In:Ga:Zn = 1:1:1, in cells of 168 atoms, cooled at 10 K/ps", "note": "r²SCAN's standard error over 8 cells is 0.001.", "r²SCAN": 0.235, "TASK": 0.292, "HSE06": 0.261}, {"member": "In:Ga:Sn = 1:1:1, in cells of 152 atoms, cooled at 30 K/ps", "note": "r²SCAN's standard error over 6 cells is 0.002.", "r²SCAN": 0.23, "TASK": 0.28, "HSE06": 0.248}], "agreement": {"margin": 0.004, "all methods": {"on_each_member's_sign": {"agree": 3, "disagree": 0}, "on_each_pair's_order": {"agree": 3, "disagree": 0}}, "TASK against r²SCAN": {"on_each_member's_sign": {"agree": 3, "disagree": 0}, "on_each_pair's_order": {"agree": 3, "disagree": 0}, "mean_difference": 0.059, "mean_absolute_difference_as_percent_of_the_mean_size": 23.5, "mean_absolute_difference_in_changes_between_members_as_percent_of_their_mean_size": 35.1}, "HSE06 against r²SCAN": {"on_each_member's_sign": {"agree": 3, "disagree": 0}, "on_each_pair's_order": {"agree": 3, "disagree": 0}, "mean_difference": 0.0193, "mean_absolute_difference_as_percent_of_the_mean_size": 7.7, "mean_absolute_difference_in_changes_between_members_as_percent_of_their_mean_size": 21.1}}}, {"quantity": "optical permittivity ε∞", "methods_and_checks": [{"for": ["In:Ga:Mg = 1:1:1, in cells of 154 atoms, cooled at 30 K/ps", "In:Ga:Sn = 1:1:1, in cells of 152 atoms, cooled at 30 K/ps"], "about": "Plane-wave PAW calculations in the DFT code, on periodic amorphous cells of 52 to 72 metal atoms, which a learned potential quenched and r²SCAN relaxed. The other methods are single points there, and the nuclei are at rest. Each value is from six cells, which the methods share, so they can agree on a difference that is only the cells' scatter. Cells that began to crystallise, or that formed an O–O or metal–metal bond, were dropped, and r²SCAN aged the rest by keeping the lower forms that passing defects set off. Real films are sputtered or grown, and not quenched. DD-PBE0's share of exact exchange is here 1.11 over r²SCAN's ε∞ of the cell. Its field is here at one k-point, in place of a 2×2×2 mesh, which lowered its ε∞ by 1% in a cell of InGaZnO₄."}, {"for": ["In:Ga:Zn = 1:1:1, in cells of 168 atoms, cooled at 10 K/ps"], "about": "Plane-wave PAW calculations in the DFT code, on periodic amorphous cells of about 72 metal atoms, which a learned potential quenched and r²SCAN relaxed. The other methods are single points there, and the nuclei are at rest. Each value is from six to eight cells, which the methods share, so they can agree on a difference that is only the cells' scatter. Cells that began to crystallise were dropped, and r²SCAN aged the rest by keeping the lower forms that passing defects set off. Real films are sputtered or grown, and not quenched. DD-PBE0's share of exact exchange is here 1.11 over r²SCAN's ε∞ of the cell."}], "members": [{"member": "In:Ga:Mg = 1:1:1, in cells of 154 atoms, cooled at 30 K/ps", "note": "r²SCAN's standard error over 6 cells is 0.02.", "r²SCAN": 3.67, "DD-PBE0": 3.33}, {"member": "In:Ga:Zn = 1:1:1, in cells of 168 atoms, cooled at 10 K/ps", "note": "r²SCAN's standard error over 8 cells is 0.02.", "r²SCAN": 4.03, "DD-PBE0": 3.62}, {"member": "In:Ga:Sn = 1:1:1, in cells of 152 atoms, cooled at 30 K/ps", "note": "r²SCAN's standard error over 6 cells is 0.02.", "r²SCAN": 4.1, "DD-PBE0": 3.72}], "agreement": {"margin": 0.05, "DD-PBE0 against r²SCAN": {"on_each_member's_sign": {"agree": 3, "disagree": 0}, "on_each_pair's_order": {"agree": 3, "disagree": 0}, "mean_difference": -0.377, "mean_absolute_difference_as_percent_of_the_mean_size": 9.6, "mean_absolute_difference_in_changes_between_members_as_percent_of_their_mean_size": 16.3}}}, {"quantity": "ions' part of the static permittivity", "methods_and_checks": [{"for": ["In:Ga:Mg = 1:1:1, in cells of 154 atoms, cooled at 30 K/ps", "In:Ga:Sn = 1:1:1, in cells of 152 atoms, cooled at 30 K/ps"], "about": "Plane-wave PAW calculations in the DFT code, on periodic amorphous cells of 52 to 72 metal atoms, which a learned potential quenched and r²SCAN relaxed. The other methods are single points there, and the nuclei are at rest. Each value is from six cells, which the methods share, so they can agree on a difference that is only the cells' scatter. Cells that began to crystallise, or that formed an O–O or metal–metal bond, were dropped, and r²SCAN aged the rest by keeping the lower forms that passing defects set off. Real films are sputtered or grown, and not quenched. The ions' part is harmonic and at fixed strain, and one soft mode can raise it greatly, so a film's is its cells' median."}, {"for": ["In:Ga:Zn = 1:1:1, in cells of 168 atoms, cooled at 10 K/ps"], "about": "Plane-wave PAW calculations in the DFT code, on periodic amorphous cells of about 72 metal atoms, which a learned potential quenched and r²SCAN relaxed. The other methods are single points there, and the nuclei are at rest. Each value is from six to eight cells, which the methods share, so they can agree on a difference that is only the cells' scatter. Cells that began to crystallise were dropped, and r²SCAN aged the rest by keeping the lower forms that passing defects set off. Real films are sputtered or grown, and not quenched. The ions' part is harmonic and at fixed strain, and one soft mode can raise it greatly, so a film's is its cells' median."}], "members": [{"member": "In:Ga:Mg = 1:1:1, in cells of 154 atoms, cooled at 30 K/ps", "note": "r²SCAN's standard error over 6 cells is 0.2.", "r²SCAN": 8.7}, {"member": "In:Ga:Zn = 1:1:1, in cells of 168 atoms, cooled at 10 K/ps", "note": "r²SCAN's standard error over 8 cells is 0.3.", "r²SCAN": 9.5}, {"member": "In:Ga:Sn = 1:1:1, in cells of 152 atoms, cooled at 30 K/ps", "note": "r²SCAN's standard error over 6 cells is 0.5.", "r²SCAN": 10.0}]}, {"quantity": "density, in g/cm³", "methods_and_checks": [{"for": ["In:Ga:Mg = 1:1:1, in cells of 154 atoms, cooled at 30 K/ps", "In:Ga:Sn = 1:1:1, in cells of 152 atoms, cooled at 30 K/ps"], "about": "Plane-wave PAW calculations in the DFT code, on periodic amorphous cells of 52 to 72 metal atoms, which a learned potential quenched and r²SCAN relaxed. The other methods are single points there, and the nuclei are at rest. Each value is from six cells, which the methods share, so they can agree on a difference that is only the cells' scatter. Cells that began to crystallise, or that formed an O–O or metal–metal bond, were dropped, and r²SCAN aged the rest by keeping the lower forms that passing defects set off. Real films are sputtered or grown, and not quenched. Measured amorphous oxides with Sn, Si or Mg were compared with the nearest of our films, or with a mean of two. Films with W, Al, Hf or any other added cation weren't checked, nor were any masses, edges or permittivities. Four densities, of In–Si and In–Sn oxides, were 7.2% off in r²SCAN (root mean square), and their changes by 60% of the measured ones, which misses our bars of 5 and 50%. In–Si's three were 5 to 9% too high and In–Sn's 4% too low, but they were measured in different ways. With no bar set, ours were 16 and 21% denser than an ALD Sn–Zn oxide and SnO₂ from solution."}, {"for": ["In:Ga:Zn = 1:1:1, in cells of 168 atoms, cooled at 10 K/ps"], "about": "Plane-wave PAW calculations in the DFT code, on periodic amorphous cells of about 72 metal atoms, which a learned potential quenched and r²SCAN relaxed. The other methods are single points there, and the nuclei are at rest. Each value is from six to eight cells, which the methods share, so they can agree on a difference that is only the cells' scatter. Cells that began to crystallise were dropped, and r²SCAN aged the rest by keeping the lower forms that passing defects set off. Real films are sputtered or grown, and not quenched."}], "members": [{"member": "In:Ga:Mg = 1:1:1, in cells of 154 atoms, cooled at 30 K/ps", "note": "r²SCAN's standard error over 6 cells is 0.03. Its cells' Bragg strength, a measure of order that is about 1 in a crystal, and lower in a glass's larger cells, is 0.19.", "r²SCAN": 5.2}, {"member": "In:Ga:Zn = 1:1:1, in cells of 168 atoms, cooled at 10 K/ps", "note": "r²SCAN's standard error over 8 cells is 0.03. Its cells' Bragg strength, a measure of order that is about 1 in a crystal, and lower in a glass's larger cells, is 0.16.", "r²SCAN": 5.84}, {"member": "In:Ga:Sn = 1:1:1, in cells of 152 atoms, cooled at 30 K/ps", "note": "r²SCAN's standard error over 6 cells is 0.03. Its cells' Bragg strength, a measure of order that is about 1 in a crystal, and lower in a glass's larger cells, is 0.22.", "r²SCAN": 6.24}]}, {"quantity": "mean In–O bond, in Å", "methods_and_checks": [{"for": ["In:Ga:Mg = 1:1:1, in cells of 154 atoms, cooled at 30 K/ps", "In:Ga:Sn = 1:1:1, in cells of 152 atoms, cooled at 30 K/ps"], "about": "Plane-wave PAW calculations in the DFT code, on periodic amorphous cells of 52 to 72 metal atoms, which a learned potential quenched and r²SCAN relaxed. The other methods are single points there, and the nuclei are at rest. Each value is from six cells, which the methods share, so they can agree on a difference that is only the cells' scatter. Cells that began to crystallise, or that formed an O–O or metal–metal bond, were dropped, and r²SCAN aged the rest by keeping the lower forms that passing defects set off. Real films are sputtered or grown, and not quenched. A metal atom is bonded to each O within 2.65 Å for In, 2.4 Å for Ga, 2.35 Å for Al, 2.7 Å for Sc, 2.95 Å for Y, 3.2 Å for La, 2.15 Å for Si, 2.35 Å for Ge, 2.6 Å for Sn, 2.55 Å for Ti, 2.8 Å for Zr, 2.75 Å for Hf, 2.55 Å for Sb, 2.65 Å for Nb, 2.6 Å for Ta, 2.55 Å for W, 2.65 Å for Mg and 2.5 Å for Zn."}, {"for": ["In:Ga:Zn = 1:1:1, in cells of 168 atoms, cooled at 10 K/ps"], "about": "Plane-wave PAW calculations in the DFT code, on periodic amorphous cells of about 72 metal atoms, which a learned potential quenched and r²SCAN relaxed. The other methods are single points there, and the nuclei are at rest. Each value is from six to eight cells, which the methods share, so they can agree on a difference that is only the cells' scatter. Cells that began to crystallise were dropped, and r²SCAN aged the rest by keeping the lower forms that passing defects set off. Real films are sputtered or grown, and not quenched. A metal atom is bonded to each O within 2.65 Å for In, 2.4 for Ga and 2.5 for Zn."}], "members": [{"member": "In:Ga:Mg = 1:1:1, in cells of 154 atoms, cooled at 30 K/ps", "note": "r²SCAN's standard error over 6 cells is 0.004.", "r²SCAN": 2.179}, {"member": "In:Ga:Zn = 1:1:1, in cells of 168 atoms, cooled at 10 K/ps", "note": "r²SCAN's standard error over 8 cells is 0.003.", "r²SCAN": 2.178}, {"member": "In:Ga:Sn = 1:1:1, in cells of 152 atoms, cooled at 30 K/ps", "note": "r²SCAN's standard error over 6 cells is 0.003.", "r²SCAN": 2.193}]}, {"quantity": "mean Ga–O bond, in Å", "methods_and_checks": [{"for": ["In:Ga:Mg = 1:1:1, in cells of 154 atoms, cooled at 30 K/ps", "In:Ga:Sn = 1:1:1, in cells of 152 atoms, cooled at 30 K/ps"], "about": "Plane-wave PAW calculations in the DFT code, on periodic amorphous cells of 52 to 72 metal atoms, which a learned potential quenched and r²SCAN relaxed. The other methods are single points there, and the nuclei are at rest. Each value is from six cells, which the methods share, so they can agree on a difference that is only the cells' scatter. Cells that began to crystallise, or that formed an O–O or metal–metal bond, were dropped, and r²SCAN aged the rest by keeping the lower forms that passing defects set off. Real films are sputtered or grown, and not quenched. A metal atom is bonded to each O within 2.65 Å for In, 2.4 Å for Ga, 2.35 Å for Al, 2.7 Å for Sc, 2.95 Å for Y, 3.2 Å for La, 2.15 Å for Si, 2.35 Å for Ge, 2.6 Å for Sn, 2.55 Å for Ti, 2.8 Å for Zr, 2.75 Å for Hf, 2.55 Å for Sb, 2.65 Å for Nb, 2.6 Å for Ta, 2.55 Å for W, 2.65 Å for Mg and 2.5 Å for Zn."}, {"for": ["In:Ga:Zn = 1:1:1, in cells of 168 atoms, cooled at 10 K/ps"], "about": "Plane-wave PAW calculations in the DFT code, on periodic amorphous cells of about 72 metal atoms, which a learned potential quenched and r²SCAN relaxed. The other methods are single points there, and the nuclei are at rest. Each value is from six to eight cells, which the methods share, so they can agree on a difference that is only the cells' scatter. Cells that began to crystallise were dropped, and r²SCAN aged the rest by keeping the lower forms that passing defects set off. Real films are sputtered or grown, and not quenched. A metal atom is bonded to each O within 2.65 Å for In, 2.4 for Ga and 2.5 for Zn."}], "members": [{"member": "In:Ga:Mg = 1:1:1, in cells of 154 atoms, cooled at 30 K/ps", "note": "r²SCAN's standard error over 6 cells is 0.006.", "r²SCAN": 1.889}, {"member": "In:Ga:Zn = 1:1:1, in cells of 168 atoms, cooled at 10 K/ps", "note": "r²SCAN's standard error over 8 cells is 0.005.", "r²SCAN": 1.89}, {"member": "In:Ga:Sn = 1:1:1, in cells of 152 atoms, cooled at 30 K/ps", "note": "r²SCAN's standard error over 6 cells is 0.003.", "r²SCAN": 1.903}]}, {"quantity": "mean number of bonds of In", "methods_and_checks": [{"for": ["In:Ga:Mg = 1:1:1, in cells of 154 atoms, cooled at 30 K/ps", "In:Ga:Sn = 1:1:1, in cells of 152 atoms, cooled at 30 K/ps"], "about": "Plane-wave PAW calculations in the DFT code, on periodic amorphous cells of 52 to 72 metal atoms, which a learned potential quenched and r²SCAN relaxed. The other methods are single points there, and the nuclei are at rest. Each value is from six cells, which the methods share, so they can agree on a difference that is only the cells' scatter. Cells that began to crystallise, or that formed an O–O or metal–metal bond, were dropped, and r²SCAN aged the rest by keeping the lower forms that passing defects set off. Real films are sputtered or grown, and not quenched. A metal atom is bonded to each O within 2.65 Å for In, 2.4 Å for Ga, 2.35 Å for Al, 2.7 Å for Sc, 2.95 Å for Y, 3.2 Å for La, 2.15 Å for Si, 2.35 Å for Ge, 2.6 Å for Sn, 2.55 Å for Ti, 2.8 Å for Zr, 2.75 Å for Hf, 2.55 Å for Sb, 2.65 Å for Nb, 2.6 Å for Ta, 2.55 Å for W, 2.65 Å for Mg and 2.5 Å for Zn."}, {"for": ["In:Ga:Zn = 1:1:1, in cells of 168 atoms, cooled at 10 K/ps"], "about": "Plane-wave PAW calculations in the DFT code, on periodic amorphous cells of about 72 metal atoms, which a learned potential quenched and r²SCAN relaxed. The other methods are single points there, and the nuclei are at rest. Each value is from six to eight cells, which the methods share, so they can agree on a difference that is only the cells' scatter. Cells that began to crystallise were dropped, and r²SCAN aged the rest by keeping the lower forms that passing defects set off. Real films are sputtered or grown, and not quenched. A metal atom is bonded to each O within 2.65 Å for In, 2.4 for Ga and 2.5 for Zn."}], "members": [{"member": "In:Ga:Mg = 1:1:1, in cells of 154 atoms, cooled at 30 K/ps", "note": "r²SCAN's standard error over 6 cells is 0.04.", "r²SCAN": 5.41}, {"member": "In:Ga:Zn = 1:1:1, in cells of 168 atoms, cooled at 10 K/ps", "note": "r²SCAN's standard error over 8 cells is 0.04.", "r²SCAN": 5.47}, {"member": "In:Ga:Sn = 1:1:1, in cells of 152 atoms, cooled at 30 K/ps", "note": "r²SCAN's standard error over 6 cells is 0.06.", "r²SCAN": 5.67}]}, {"quantity": "mean number of bonds of Ga", "methods_and_checks": [{"for": ["In:Ga:Mg = 1:1:1, in cells of 154 atoms, cooled at 30 K/ps", "In:Ga:Sn = 1:1:1, in cells of 152 atoms, cooled at 30 K/ps"], "about": "Plane-wave PAW calculations in the DFT code, on periodic amorphous cells of 52 to 72 metal atoms, which a learned potential quenched and r²SCAN relaxed. The other methods are single points there, and the nuclei are at rest. Each value is from six cells, which the methods share, so they can agree on a difference that is only the cells' scatter. Cells that began to crystallise, or that formed an O–O or metal–metal bond, were dropped, and r²SCAN aged the rest by keeping the lower forms that passing defects set off. Real films are sputtered or grown, and not quenched. A metal atom is bonded to each O within 2.65 Å for In, 2.4 Å for Ga, 2.35 Å for Al, 2.7 Å for Sc, 2.95 Å for Y, 3.2 Å for La, 2.15 Å for Si, 2.35 Å for Ge, 2.6 Å for Sn, 2.55 Å for Ti, 2.8 Å for Zr, 2.75 Å for Hf, 2.55 Å for Sb, 2.65 Å for Nb, 2.6 Å for Ta, 2.55 Å for W, 2.65 Å for Mg and 2.5 Å for Zn."}, {"for": ["In:Ga:Zn = 1:1:1, in cells of 168 atoms, cooled at 10 K/ps"], "about": "Plane-wave PAW calculations in the DFT code, on periodic amorphous cells of about 72 metal atoms, which a learned potential quenched and r²SCAN relaxed. The other methods are single points there, and the nuclei are at rest. Each value is from six to eight cells, which the methods share, so they can agree on a difference that is only the cells' scatter. Cells that began to crystallise were dropped, and r²SCAN aged the rest by keeping the lower forms that passing defects set off. Real films are sputtered or grown, and not quenched. A metal atom is bonded to each O within 2.65 Å for In, 2.4 for Ga and 2.5 for Zn."}], "members": [{"member": "In:Ga:Mg = 1:1:1, in cells of 154 atoms, cooled at 30 K/ps", "note": "r²SCAN's standard error over 6 cells is 0.05.", "r²SCAN": 4.33}, {"member": "In:Ga:Zn = 1:1:1, in cells of 168 atoms, cooled at 10 K/ps", "note": "r²SCAN's standard error over 8 cells is 0.06.", "r²SCAN": 4.34}, {"member": "In:Ga:Sn = 1:1:1, in cells of 152 atoms, cooled at 30 K/ps", "note": "r²SCAN's standard error over 6 cells is 0.04.", "r²SCAN": 4.45}]}, {"quantity": "mean number of bonds of O", "methods_and_checks": [{"for": ["In:Ga:Mg = 1:1:1, in cells of 154 atoms, cooled at 30 K/ps", "In:Ga:Sn = 1:1:1, in cells of 152 atoms, cooled at 30 K/ps"], "about": "Plane-wave PAW calculations in the DFT code, on periodic amorphous cells of 52 to 72 metal atoms, which a learned potential quenched and r²SCAN relaxed. The other methods are single points there, and the nuclei are at rest. Each value is from six cells, which the methods share, so they can agree on a difference that is only the cells' scatter. Cells that began to crystallise, or that formed an O–O or metal–metal bond, were dropped, and r²SCAN aged the rest by keeping the lower forms that passing defects set off. Real films are sputtered or grown, and not quenched. A metal atom is bonded to each O within 2.65 Å for In, 2.4 Å for Ga, 2.35 Å for Al, 2.7 Å for Sc, 2.95 Å for Y, 3.2 Å for La, 2.15 Å for Si, 2.35 Å for Ge, 2.6 Å for Sn, 2.55 Å for Ti, 2.8 Å for Zr, 2.75 Å for Hf, 2.55 Å for Sb, 2.65 Å for Nb, 2.6 Å for Ta, 2.55 Å for W, 2.65 Å for Mg and 2.5 Å for Zn."}, {"for": ["In:Ga:Zn = 1:1:1, in cells of 168 atoms, cooled at 10 K/ps"], "about": "Plane-wave PAW calculations in the DFT code, on periodic amorphous cells of about 72 metal atoms, which a learned potential quenched and r²SCAN relaxed. The other methods are single points there, and the nuclei are at rest. Each value is from six to eight cells, which the methods share, so they can agree on a difference that is only the cells' scatter. Cells that began to crystallise were dropped, and r²SCAN aged the rest by keeping the lower forms that passing defects set off. Real films are sputtered or grown, and not quenched. A metal atom is bonded to each O within 2.65 Å for In, 2.4 for Ga and 2.5 for Zn."}], "members": [{"member": "In:Ga:Mg = 1:1:1, in cells of 154 atoms, cooled at 30 K/ps", "note": "r²SCAN's standard error over 6 cells is 0.02.", "r²SCAN": 3.68}, {"member": "In:Ga:Zn = 1:1:1, in cells of 168 atoms, cooled at 10 K/ps", "note": "r²SCAN's standard error over 8 cells is 0.03.", "r²SCAN": 3.52}, {"member": "In:Ga:Sn = 1:1:1, in cells of 152 atoms, cooled at 30 K/ps", "note": "r²SCAN's standard error over 6 cells is 0.02.", "r²SCAN": 3.17}]}]}